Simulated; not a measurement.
{"formula": "TiP2", "space_group": "P4/nmm", "property": "optical response and colour of a metal", "method": {"name": "r²SCAN", "program": "dft", "known_error": "In our tests on 21 metals, its reflectance near 633 nm missed the measured one by 4 percentage points in the median, but by 19 to 28 in copper, TiN and AuAl₂, and in an earlier test by 38 in VN."}, "notes": ["The spectrum is that of independent particles, without local fields or spin–orbit coupling. The free electrons' damping isn't calculated, but taken as 0.1 eV. The transitions between bands are smeared by 0.1 eV, and their lifetimes, which would smooth peaks and dips, are left out.", "A reflectance is a flat surface's at normal incidence, and the colour is that of its mirror reflection in daylight. They and ε are means over polarisations. The film is free-standing and has that mean ε, and the sunlight is AM1.5G. The sphere is far smaller than the wavelength, and a value for a range is a mean over photon energy.", "The lowest plasmon is taken as the first energy at which ε₁ rises through zero with an ε₂ under 2, or under 5 if that zero is sharp. The strongest peak of energy loss can lie far higher. Over 8 eV ε₁ often grazes zero, so the plasmon can be many eV wide, and another zero could have counted. Its energy hasn't been tested against measurement."], "caution": "The crystal's structure or ground state is in some doubt; see the notes after the results.", "values": {"unscreened_plasma_energy_of_free_electrons_eV": 3.73, "least_unscreened_plasma_energy_over_polarisations_eV": 1.86, "polarisation_of_plasmon_and_onset": "across c", "lowest_plasmon_eV": 20.53, "interband_onset_eV": null, "reflectance_percent": {"450 nm": 57, "550 nm": 56, "633 nm": 54, "650 nm": 54}, "permittivity_at_633_nm": {"ε1": 15, "ε2": 27}, "interband_ε2": {"0.5 eV": 26, "0.75 eV": 21, "1 eV": 18, "1.25 eV": 20, "1.5 eV": 27, "2 eV": 27, "3 eV": 20, "5 eV": 14}, "colour_CIELAB": {"L*": 80, "a*": -2, "b*": -1, "C*": 2}, "sunlight_absorbed_by_an_opaque_piece_percent": 45, "daylight_through_a_10_nm_film_percent": 14, "width_of_hyperbolic_range_eV": 0.0, "absorption_of_a_small_sphere_in_water_um2_per_um3": {"400 to 700 nm": 8.9, "700 to 1350 nm": 3.3}, "mean_interband_ε2_from_800_to_2500_nm": 21}, "structure": {"origin_choice": 2, "cell": {"a": 3.379, "c": 7.501}, "sites": [["Ti", "2c", 0.25, 0.25, 0.2614], ["P", "2a", 0.75, 0.25, 0], ["P", "2c", 0.25, 0.25, 0.6033]], "relaxed_in": "r²SCAN", "starting_structure": "a calculated one from the Alexandria database"}, "ground_state": {"method": "r²SCAN", "program": "dft", "energy_above_hull_meV_per_atom": 46, "magnetic_order": "none"}, "notes_on_the_results": {"notes": ["The free electrons' plasma energy is 3.73 eV (4.4 across c and 1.9 along c). The plasmon is given for light polarised across c, where the crystal conducts best. That polarisation's ε₁ first rises through zero at 0.85 eV, but with an ε₂ of 25 that is too damped to count as a plasmon. The lowest zero that is sharp, or has little loss, is the plasmon at 20.53 eV.", "Up to 8 eV, the mean ε₂ of the transitions between bands has local peaks of 31 at 2.4 eV and 24 at 4.2 eV. For light polarised across c, the ε₂ of the transitions between bands is already over 1 at 0.3 eV, the lowest energy that is looked at, so no onset is given. A clear window, in which it stays under 1 just above the plasmon, is looked for only where the plasmon lies under 5 eV.", "The absorption of a small sphere of it in water has no strong, clear peak between 0.5 and 5 eV, but rises to 36 μm² per μm³ by 5 eV. The sphere's plasmon needs ε₁ near −3.5 and a small ε₂.", "From 0.3 eV, the lowest energy that is looked at, to 0.84 eV, ε₁ is negative for one polarisation and positive for another, and that is the widest of several such stretches. But to count as hyperbolic it has to be larger in size than ε₂ in both, and no such range is 0.05 eV wide. Within that stretch it comes nearest at 0.61 eV, where ε is −23 + 31i across c and 18 + 25i along c.", "The remaining notes are on the crystal's structure and ground state.", "The crystal lies 46 meV per atom above another structure of this formula, one from the Materials Project in space group Pnma."]}, "run_times": {"this_property": ["r²SCAN single point with independent-particle optics (6 atoms, 648 k-points, 324-point k-mesh for the optics, 60 bands, k·p interpolation between the k-points): 25 s on 4 vCPUs (Intel Xeon)."]}}